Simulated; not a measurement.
{"formula": "Ba2MgBiAs", "space_group": "Cmc2_1", "property": "Bader charges", "method": {"name": "r²SCAN+rVV10, with Bader's analysis of the density", "program": "our DFT code", "known_error": "In our tests on over 100 crystals, our DFT code's and VASP's mean charges of an element differed by 0.01 e in the median, and by about 0.3 e at most, in perchlorates, where our DFT code's match a calculation with all the electrons."}, "notes": ["Sites are numbered by element in the order of the structure's list, and are given only where an element's atoms differ by 0.05 e or more.", "A Bader charge is not an oxidation state: in a salt it's usually smaller, and in an alloy it also counts how the atoms share the space.", "Our own script averages the atoms' charges, and gives any maximum of the density on a bond between two like atoms of a non-metal or metalloid to those atoms.", "The values leave out spin–orbit coupling.", "The remaining notes are on the crystal's structure and ground state.", "The ground state's two gaps alone don't show whether spin–orbit coupling has inverted the bands.", "Without spin–orbit coupling, the gap in r²SCAN+rVV10 of a compound of Pb, Bi or Po can be far wider than the real one, as it is in PbTe and Bi₂Te₃.", "With spin–orbit coupling a gap in r²SCAN+rVV10 is usually too narrow, unless the bands are inverted, so it needn't be nearer the real one than the gap without."], "structure": {"cell": {"a": 4.736, "b": 17.723, "c": 8.577}, "sites": [["Ba", "4a", 0, 0.041, 0], ["Ba", "4a", 0, 0.2171, 0.3622], ["Mg", "4a", 0, 0.404, 0.153], ["Bi", "4a", 0, 0.4322, 0.7996], ["As", "4a", 0, 0.1644, 0.726]], "relaxed_in": "r²SCAN+rVV10", "starting_structure": "a calculated one from the Open Quantum Materials Database"}, "values": {"mean_charges_e": {"Ba": 1.27, "Mg": 1.48, "Bi": -1.93, "As": -2.1}, "charges_of_unlike_sites_e": {"Ba1": 1.23, "Ba2": 1.32}, "mean_basin_volumes_Å3": {"Ba": 31.5, "Mg": 8.9, "Bi": 56.4, "As": 51.7}}, "ground_state": {"method": "r²SCAN+rVV10", "program": "our DFT code", "energy_above_hull_meV_per_atom": 23, "magnetic_order": "none"}, "run_times": {"this_property": ["Our DFT code, r²SCAN+rVV10 single point with Bader charges (10 atoms, 144 k-points): 57 s on 4 vCPUs (AMD EPYC)."]}}